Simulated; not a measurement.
{"formula": "LaAlS3", "space_group": "Pna2_1", "property": "relaxed structure and formation energy", "method": {"name": "r²SCAN", "program": "dft", "known_error": "On compounds other than oxides and halides in our tests, it missed measured formation enthalpies by 0.06 eV per atom and volumes by 1.6% on average. Its competing phases and elements may have used any of our builds. Put on one zero, their energies agreed within 0.13 meV per atom in nine of ten, but about one magnetic run in fifty ended in another state."}, "notes": ["A learned potential took the relaxation's first steps, and DFT finished it. No distortion of lower symmetry was looked for, except any that an order of spins or orbitals brings, so the crystal may be unstable against one.", "The hull is built from a list of measured and predicted phases of these elements, in the same method. Most of those were relaxed by a learned potential and then loosely by DFT, which in a few left the potential's cell as it was.", "A label such as La1 counts that element's sites, in the structure's order.", "The formation energy is relative to double hcp La, fcc Al and orthorhombic S₈.", "Our list of phases has no other structure of this formula, so none was compared.", "The gap in r²SCAN is typically 20 to 30% too narrow, by our tests."], "values": {"formation_energy_eV_per_atom": -1.923, "energy_above_hull_meV_per_atom": 2, "cohesive_energy_eV_per_atom": 5.2, "band_gap_eV": 2.85, "gap_is_direct": false, "least_direct_gap_eV": 2.89, "density_g_per_cm3": 3.73, "volume_Å3_per_atom": 23.36, "magnetic_order": "none", "dimensions_of_bonding": 3, "is_polar": true, "nearest_neighbours_Å": {"Al–S": 2.18, "La–S": 2.82}, "neighbours": {"La1": "8 S at 2.82 to 3.29 Å", "La2": "8 S at 2.90 to 3.35 Å", "La3": "8 S (6 at 2.87 to 3.00 and 2 at 3.40 to 3.62 Å) [1 more S at 4.23 Å]", "Al1 and Al2": "4 S at 2.20 to 2.29 Å [AlS₄ tetrahedron, angles 98 to 124°]", "Al3": "4 S at 2.18 to 2.27 Å [AlS₄ tetrahedron, angles 98 to 126°]", "S1, S3, S4 and S8": "1 Al at 2.20 to 2.28 Å and 3 La at 2.87 to 3.35 Å", "S2, S5 and S7": "2 Al at 2.24 to 2.29 Å (111 to 116° apart) and 2 La at 2.92 to 3.29 Å", "S6 and S9": "1 Al at 2.18 to 2.24 Å and 3 La (2 at 2.82 to 3.00 and 1 at 3.40 to 3.62 Å)"}, "shortest_distances_of_other_pairs_Å": {"La–Al": 3.71, "Al–Al": 3.75}, "lowest_mixture_of_other_formulas": [{"formula": "La3Al5S12", "space_group": "Ia-3d", "share_of_atoms": 0.533, "formation_energy_eV_per_atom": -1.761, "structure_is_from": "Alexandria"}, {"formula": "La9Al5S21", "space_group": "R3", "share_of_atoms": 0.467, "formation_energy_eV_per_atom": -2.112, "structure_is_from": "the Materials Project"}], "energy_above_that_mixture_meV_per_atom": 2}, "structure": {"cell": {"a": 10.437, "b": 21.994, "c": 6.107}, "sites": [["La", "4a", 0.0213, 0.2433, 0], ["La", "4a", 0.2, 0.558, 0.4882], ["La", "4a", 0.2451, 0.919, 0.4911], ["Al", "4a", 0.0226, 0.372, 0.5498], ["Al", "4a", 0.0267, 0.0959, 0.3813], ["Al", "4a", 0.2285, 0.2328, 0.5079], ["S", "4a", 0.0132, 0.3705, 0.19], ["S", "4a", 0.0296, 0.194, 0.5088], ["S", "4a", 0.0324, 0.1092, 0.0113], ["S", "4a", 0.0347, 0.462, 0.7171], ["S", "4a", 0.1449, 0.6749, 0.2213], ["S", "4a", 0.1677, 0.9421, 0.956], ["S", "4a", 0.1864, 0.3179, 0.7049], ["S", "4a", 0.2099, 0.0483, 0.4632], ["S", "4a", 0.2284, 0.7626, 0.6751]], "relaxed_in": "r²SCAN", "before_relaxation": {"source": "a guess, made by putting other elements into another crystal's structure, and relaxing or resizing it with learned potentials", "space_group": "Pna2_1", "cell": {"a": 10.45, "b": 22.036, "c": 6.101}, "sites": [["La", "4a", 0.0201, 0.2427, 0], ["La", "4a", 0.2012, 0.558, 0.4907], ["La", "4a", 0.2462, 0.9188, 0.4958], ["Al", "4a", 0.0213, 0.3719, 0.5503], ["Al", "4a", 0.0264, 0.0959, 0.3866], ["Al", "4a", 0.2288, 0.2335, 0.5093], ["S", "4a", 0.0114, 0.3697, 0.19], ["S", "4a", 0.0299, 0.1944, 0.5094], ["S", "4a", 0.0314, 0.1091, 0.0146], ["S", "4a", 0.0337, 0.4617, 0.7176], ["S", "4a", 0.1457, 0.6753, 0.2224], ["S", "4a", 0.1683, 0.9417, 0.9624], ["S", "4a", 0.1854, 0.3181, 0.7067], ["S", "4a", 0.2093, 0.0478, 0.4682], ["S", "4a", 0.2294, 0.764, 0.6755]]}}, "notes_on_the_results": {"notes": ["Through its 8 S, La1 shares a face with 1 La, edges with 2 La and 4 Al, and corners with 5 La and 4 Al. Through its 8 S, La2 shares a face with 1 La, edges with 3 La and 2 Al, and corners with 6 La and 5 Al. Through its 8 S, La3 shares faces with 2 La, edges with 3 La and 2 Al, and corners with 3 La and 5 Al. Through its 4 S, Al1 shares edges with 3 La, and corners with 4 La and 2 Al (Al–S–Al 111 to 116°). Through its 4 S, Al2 shares edges with 3 La, and corners with 5 La and 1 Al (Al–S–Al 112°). Through its 4 S, Al3 shares edges with 2 La, and corners with 5 La and 3 Al (Al–S–Al 111 to 116°).", "The relaxed crystal is itself among the listed phases, one built by analogy with a form of LaGaS₃.", "No moments survive from a start with parallel spins.", "The band gap is indirect, from a point near k = (0.16, 0, 0) to the zone-boundary point k = (0.5, 0, 0). At their nearest, the two edges' k-points lie 0.21 Å⁻¹ apart. The least direct gap lies at a point near k = (0.33, 0, 0). Here k is in the reciprocal axes of the conventional cell."]}, "run_times": {"relaxation_and_ground_state": ["The learned potential PET-MAD, first guess at the structure, which DFT may not use (60 atoms): 14 s on 4 vCPUs (AMD EPYC).", "r²SCAN single point, 2 runs (60 atoms): 29 s (8 k-points, spin-polarised) and 35 s (30 k-points) on 16 vCPUs (AMD EPYC).", "r²SCAN relaxation (60 atoms, 8 k-points, 6 steps): 29 s on 16 vCPUs (AMD EPYC).", "r²SCAN single point with band energies, 3 runs (60 atoms, 8 k-points): from 26 s (bands at 7 k-points) to 74 s (bands at 35 k-points) on 16 vCPUs (AMD EPYC), summing to 2.7 min.", "Together these used 69 vCPU-minutes."]}}